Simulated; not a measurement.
{"formula": "SrMoO4", "space_group": "I4_1/a", "property": "relaxed structure and ground state", "method": {"name": "rVV10", "program": "VASP 6.6.1", "in_general": "The crystal is relaxed with density functional theory in VASP, a plane-wave PAW code, using rVV10, a nonlocal van der Waals functional, with spin. DFT starts from a learned potential's guess (PET-MAD or PET-OMat) where that lies near the starting structure, and from the starting structure too where the guess goes far. A few collinear magnetic orders are tried wherever a moment survives, and the relaxation keeps the starting symmetry unless such an order lowers it. All this is at 0 K, for perfectly ordered crystals, without zero-point energy, spin–orbit coupling or a Hubbard U. VASP gives the energies, forces and stresses, and our own optimiser moves the atoms and the cell, with the stress corrected for the finite cutoff."}, "structure": {"origin_choice": 2, "cell": {"a": 5.443, "c": 12.076}, "sites": [["Sr", "4a", 0, 0.25, 0.125], ["Mo", "4b", 0, 0.25, 0.625], ["O", "16f", 0.1389, 0.0119, 0.7069]], "relaxed_in": "rVV10", "starting_structure": "a measured one from the Crystallography Open Database", "before_relaxation": {"space_group": "I4_1/a", "origin_choice": 2, "cell": {"a": 5.395, "c": 12.026}, "sites": [["Sr", "4a", 0, 0.25, 0.125], ["Mo", "4b", 0, 0.25, 0.625], ["O", "16f", 0.1354, 0.0127, 0.7067]]}}, "values": {"volume_Å3_per_atom": 14.91, "density_g_per_cm3": 4.6, "formation_energy_eV_per_atom": -2.772, "band_gap_eV": 3.56, "least_direct_gap_eV": 3.56, "magnetic_order": "none"}, "measured": ["Measured at an unlisted temperature: a = 5.395 Å and c = 12.026 Å (Bernuy-Lopez et al., Chemistry of Materials, 2007; COD 4001303). The relaxed volume is 2.2% larger. In the measured cell, the relaxed fractional coordinates put every atom within 0.02 Å of its measured place."], "notes_on_the_results": {"notes": ["Relaxed SrMoO₄: space group I4_1/a, 12 atoms in the primitive cell, 14.91 Å³ per atom, 4.60 g/cm³", "Neighbours: Sr has 8 O (4 at 2.59 and 4 at 2.62 Å) [SrO₈ triangular dodecahedron]. Mo has 4 O at 1.80 Å [MoO₄ tetrahedron]. O has 1 Mo at 1.80 Å and 2 Sr at 2.59 and 2.62 Å. The shortest Sr–Mo distance is 3.85 Å.", "Formation energy: −2.772 eV per atom, from fcc Sr (space group Fm-3m), bcc Mo (space group Im-3m) and O₂ molecules.", "Magnetism: no moments survive from a start with parallel spins.", "Band gap (rVV10): 3.56 eV, direct, at Γ."]}, "run_times": {"this_calculation": ["VASP, rVV10 single point, 2 runs (12 atoms): 50 s (32 k-points, spin-polarised, light settings) and 97 s (128 k-points) on 16 vCPUs.", "The learned potential PET-OMat, finite-difference Hessian to precondition DFT's relaxation (12 atoms): 8 s on 4 vCPUs (AMD EPYC).", "VASP, rVV10 relaxation (12 atoms, 32 k-points, 4 steps): 1.8 min on 16 vCPUs (AMD EPYC).", "VASP, rVV10 single point with band energies (12 atoms, 75 k-points, bands at 52 k-points): 1.8 min on 16 vCPUs (AMD EPYC).", "Together these used 97 vCPU-minutes."]}}